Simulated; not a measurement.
{"title": "Cl* → Cl(g), at a surface C atom on otherwise H-covered diamond(001)-2×1", "sort": "desorption of a radical", "process": "epitaxy on diamond from the vapour, or its doping, pretreatment or contamination", "equation": "Cl* → Cl(g)", "surface": "H-covered diamond(001)-2×1: rows of dimers, eight to a cell. Each dangling bond bears H, except at the reacting site. The site is the two atoms of one dimer (C and C), of which the first bears Cl and the second H. The step takes place at the first of those two atoms. In the equation, * marks a group on the surface.", "series": [{"series": "desorption of a radical, as the reaction changes (crystal: diamond; face: (001)-2×1; cover of the other sites: H; other atom's group: H; at a surface C atom)", "what_changes": "the reaction", "here": "Cl* → Cl(g)"}, {"series": "desorption of a radical, as the crystal changes (reaction: Cl* → Cl(g); face: (001)-2×1; cover of the other sites: H; other atom's group: H)", "what_changes": "the crystal", "here": "diamond, at a surface C atom"}, {"series": "desorption of a radical, as the face changes (reaction: Cl* → Cl(g); crystal: diamond; cover of the other sites: H; other atom's group: H; at a surface C atom)", "what_changes": "the face", "here": "(001)-2×1"}], "method": {"slab": "The slab has 7 atomic layers, and was built at the bulk's r²SCAN+rVV10 lattice constants. Its lowest two layers are held, as is the underside's ending of H on dimers. The top's reconstruction and cover were chosen, and weren't tested against others. For this record DFT relaxed all but the 48 held atoms of the slab's 144 (C₁₁₂H₃₁Cl), in a periodic cell of 10.06 by 10.06 Å at 90° (1.01 nm²) that is 20 Å high.", "dft": "Plane-wave PAW DFT in our DFT code, with a cutoff of 510 eV (around which the plane waves fade out), a 2×2 mesh of k-points shifted from Γ by 0.5 and 0.5 of a step, Gaussian smearing of 0.02 eV and a dipole correction. Each gas is one molecule in a box, at the same cutoff. Structures were converged on r²SCAN+rVV10's own forces, to 0.03 eV/Å unless a doubt says otherwise, by our optimiser, in which a learned potential only chooses the next point. Each energy is then a single point with a search for lower electronic states, magnetic ones included. The values in HSE06-D3(BJ), rev-vdW-DF2, RPBE and ωB97M-V are such single points on r²SCAN+rVV10's structures, and not those methods' own minima or saddles. RPBE has no dispersion term, so can put a state that dispersion binds, as it does a large adsorbed molecule, far too high.", "search": "Where a state's sites or forms were searched, that was done with the potential PET-MAD (PET-MAD-S 1.6, learned from r²SCAN without spin), with D3(BJ) added. DFT relaxed the lowest few, and its lowest is given, passing over any that were seen to have split or swapped atoms. A lower form may exist."}, "known_errors": ["Too few measurements were found to check this sort of step. Against the measured barrier to methyl's desorption from GaAs(001), whose face and coverage needn't be ours, r²SCAN+rVV10 was 0.37 eV too low (19% of its size). On the same structures the error was 0.26 eV (13%) in HSE06-D3(BJ), 0.36 eV (18%) in rev-vdW-DF2, 0.74 eV (38%) in RPBE.", "On our structures, mostly of non-metals, VASP's single points repeated 133 of r²SCAN+rVV10's barriers to 0.008 eV on average (1% of their mean size), and 159 reaction energies to 0.012 eV (1%). A finer k-mesh moved such values by under 0.01 eV on average (under 1%), and by 0.17 eV at most.", "Energies are electronic ones, extrapolated to no smearing, with no zero-point, thermal or entropy terms and no spin–orbit coupling. They hold for this slab and coverage, and the slab's size wasn't varied for this case."], "values": [{"quantity": "desorption energy", "definition": "The energy that it takes to break the C–Cl bond and carry the radical to the gas, with the surface relaxed before and after. No path between the two was calculated.", "eV": {"r²SCAN+rVV10": 3.92, "HSE06-D3(BJ)": 4.01, "rev-vdW-DF2": 4.05, "RPBE": 3.4, "ωB97M-V": 4.17}, "agreement": "The slab's 4 methods with dispersion agree on the sign, and span 0.25 eV, or 6% of r²SCAN+rVV10's value. RPBE, without dispersion, has the same sign as r²SCAN+rVV10."}], "states": {"about": "All of these are r²SCAN+rVV10's, unless a key names another method. An atom's number is its place in the cell, and a bonded neighbour is any atom within about 1.3 times the sum of the covalent radii, which at a saddle can be a mere contact. Atoms' moments are Hirshfeld's. A slab's gap and edges are those of the whole thin slab at its k-points, surface states and underside included, so they aren't the material's own. Those points omit Γ, so they can overstate even the slab's gap, and serve only to compare states. The dipole is the whole cell's, and is positive where its positive end is on top.", "each": [{"state": "the surface before", "formula": "C₁₁₂H₃₁Cl", "forms_relaxed_by_dft": 2, "bonded_neighbours_Å": {"C6": "C26 1.55, C22 1.55, C7 1.62, Cl144 1.82", "Cl144": "C6 1.82"}, "bader_charges_e": {"C6": 0.1, "Cl144": -0.33}, "gap_eV": {"r²SCAN+rVV10": 4.56, "HSE06-D3(BJ)": 4.91}, "band_edges_from_the_vacuum_eV": {"r²SCAN+rVV10": {"highest_filled": -5.09, "lowest_empty": -0.53}, "HSE06-D3(BJ)": {"highest_filled": -5.56, "lowest_empty": -0.64}}, "dipole_e_Å": -0.13, "positions_Å": "C6 4.25 3.77 12.18; C7 5.87 3.77 12.17; C22 3.86 2.50 11.40; C26 3.86 5.05 11.40; Cl144 3.65 3.77 13.90"}, {"state": "the surface after", "formula": "C₁₁₂H₃₁", "forms_relaxed_by_dft": 2, "bonded_neighbours_Å": {"C6": "C22 1.51, C26 1.51, C7 1.59"}, "bader_charges_e": {"C6": -0.09}, "moments_muB": {"cell": 1.0, "C6": 0.65}, "gap_eV": {"r²SCAN+rVV10": 2.67, "HSE06-D3(BJ)": 3.39}, "band_edges_from_the_vacuum_eV": {"r²SCAN+rVV10": {"highest_filled": -4.39, "lowest_empty": -1.72}, "HSE06-D3(BJ)": {"highest_filled": -4.82, "lowest_empty": -1.44}}, "dipole_e_Å": 0.03, "positions_Å": "C6 4.25 3.77 12.10; C7 5.83 3.77 12.18; C22 3.85 2.50 11.39; C26 3.85 5.04 11.39"}, {"state": "Cl in the gas", "formula": "Cl", "bonded_neighbours_Å": {"Cl1": "none"}, "bader_charges_e": {"Cl1": 0.0}, "moments_muB": {"molecule": 1.0, "Cl1": 1.0}}]}, "run_times": ["relaxations with the learned potential PET-MAD and D3(BJ), 2 runs (143 to 144 atoms): 42 to 47 s each on 8 vCPUs (AMD EPYC).", "r²SCAN+rVV10 relaxation in our DFT code, with the learned potential PET-MAD choosing the steps, 4 runs (143 to 144 atoms): 35 to 293 s each on 16 vCPUs (AMD EPYC, Intel Xeon).", "r²SCAN+rVV10 single point in our DFT code, with a search for lower electronic states, 4 runs (143 to 144 atoms): 82 to 127 s each on 16 vCPUs (AMD EPYC, Intel Xeon).", "rev-vdW-DF2 single point in our DFT code, with a search for lower electronic states, 2 runs (143 to 144 atoms): 91 to 94 s each on 16 vCPUs (Intel Xeon).", "RPBE single point in our DFT code, with a search for lower electronic states, 2 runs (143 to 144 atoms): 34 to 59 s each on 16 vCPUs (AMD EPYC).", "HSE06-D3(BJ) single point in our DFT code, with a search for lower electronic states, 2 runs (143 to 144 atoms): 274 to 283 s each on 16 vCPUs (AMD EPYC).", "ωB97M-V single point in our DFT code, with a search for lower electronic states, 2 runs (143 to 144 atoms): 942 to 1,264 s each on 16 vCPUs (AMD EPYC, Intel Xeon).", "r²SCAN+rVV10 relaxation of a molecule in our DFT code, with the learned potential PET-MAD choosing the steps (1 atoms): 79 s on 8 vCPUs (AMD EPYC).", "r²SCAN+rVV10 single point of a molecule in our DFT code, with a search for lower electronic states (1 atoms): 112 s on 8 vCPUs (AMD EPYC).", "rev-vdW-DF2 single point of a molecule in our DFT code, with a search for lower electronic states (1 atoms): 89 s on 8 vCPUs (AMD EPYC).", "RPBE single point of a molecule in our DFT code, with a search for lower electronic states (1 atoms): 29 s on 8 vCPUs (AMD EPYC).", "HSE06-D3(BJ) single point of a molecule in our DFT code, with a search for lower electronic states (1 atoms): 28 s on 8 vCPUs (AMD EPYC).", "ωB97M-V single point of a molecule in our DFT code, with a search for lower electronic states (1 atoms): 81 s on 8 vCPUs (AMD EPYC)."]}